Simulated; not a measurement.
{"title": "Selective deposition: Ru(EtCp)₂ [bis(ethylcyclopentadienyl)ruthenium] on a layer of the inhibitor NMe₃ [trimethylamine] on bare Ru(0001)", "layer": {"each_molecule_binds_by": "NMe₃ → C₃H₈N* + ½ H₂", "molecules_in_the_full_cell": 5, "molecules_per_nm2": 3.2, "note": "The layer is taken as given here, whether or not it would form and last at a process's temperature."}, "notation": "A star marks what is bound to the surface, and an inhibitor's group is written as its formula in square brackets.", "series": [{"series": "Selective deposition: Ru(EtCp)₂ [bis(ethylcyclopentadienyl)ruthenium] on a layer of NMe₃ [trimethylamine] on each surface", "what_changes": "the surface"}, {"series": "Selective deposition: each precursor on a layer of NMe₃ [trimethylamine] on bare Ru(0001)", "what_changes": "the precursor"}, {"series": "Selective deposition: Ru(EtCp)₂ [bis(ethylcyclopentadienyl)ruthenium] on a layer of each inhibitor on bare Ru(0001)", "what_changes": "the inhibitor"}], "method": {"slab": "The slab was cut from the bulk crystal, with 4 atomic layers. The lowest 2 are held at the bulk's places. Its pattern was then repeated in a wider cell. Learned potentials proposed the layer's packing. For this record DFT relaxed all but the 50 held atoms of the slab's 160 (Ru₁₀₀C₁₅H₄₀N₅), in a periodic cell of 13.49 by 13.49 Å at 120° (1.57 nm²) that is 30 Å high. Those atoms and that height are the full layer's.", "dft": "Plane-wave PAW DFT, with a cutoff of 510 eV (around which the plane waves fade out), a 2×2 mesh of k-points shifted from Γ by 0.5 and 0.5 of a step, Gaussian smearing of 0.2 eV and a dipole correction. Each gas is one molecule in a box, at the same cutoff. Structures were converged on r²SCAN+rVV10's own forces, to 0.05 eV/Å, or at worst 0.1, unless a doubt says otherwise, by our optimiser, in which a learned potential only chooses the next point. Each energy is then a single point with a search for lower electronic states, magnetic ones included. The values in optB88-vdW and rev-vdW-DF2 are such single points on r²SCAN+rVV10's structures, and not those methods' own minima or saddles.", "search": "The structures were proposed by the potential PET-MAD (PET-MAD-S 1.6, learned from r²SCAN without spin), with D3(BJ) added. For binding, the whole precursor was dropped on the layer from up to 30 starts, and the lowest were briefly annealed with the layer. A reaction's own start counts as bound too, unless the potential's way in to it has a hump that would hinder it. A lower start behind such a hump is noted, or listed as a reaction if it binds by over 1.8 eV. Each search's energies count from the lowest, in DFT, of a few forms of the layer alone, among them any lower one that it had itself made. These reactions were searched, unless a note says otherwise: the sort that is fastest on the clean face and up to two others, at the roomiest places that the layer leaves, and the likeliest of a few sorts of attack on the inhibitor. For each, the precursor was lowered into the layer from up to 30 starts, held with its bonds half made, and annealed. The lowest structures were climbed to saddles, or scanned along those bonds. Where the top was low, the precursor was also drawn back out by stages, to look for a higher point on its way in. DFT then converged the best path's top and its products, but didn't follow the path between them. A saddle has a negative curvature in DFT along the reacting bonds, and may have soft unstable motions besides. Where none was reached, the top is a structure that springs held, without the springs' energy, which can lie above or below the true saddle. Where the way in has a top too, the values are for the one whose free energy at 500 K is estimated to be higher, and each rate takes whichever is higher by its own method and temperature. A second learned potential also annealed some of the best structures, and its structure is used where DFT found that clearly lower. A lower pose or path, or another reaction altogether, may exist.", "states": "All of these are r²SCAN+rVV10's, unless a key names another method. An atom's number is its place in the cell, and a bonded neighbour is any atom within about 1.3 times the sum of the covalent radii, which at a saddle can be a mere contact. Energies count from the surface before the step, with any arriving gas far away. The dipole is the whole cell's, and is positive where its positive end is on top. The room above a site is the mean distance to the inhibitors' nearest heavy atom from points 1.5, 3 and 4.5 Å above it, each counted up to 6 Å. Positions are those of the precursor and the atoms that hold it, with the vacuum along +z.", "rates": "Rates are by transition-state theory, from each named method's energies on r²SCAN+rVV10's structures, with a value for each temperature. The spread is the range of the methods' logarithms. rev-vdW-DF2 and optB88-vdW are close kin, so their agreement shows little. Gases are ideal, with their translation, rigid rotation, symmetry number and spin. Estimated vibrations come from a rule of ours, which turns a gas's rigid motions into soft vibrations and is fitted to calculated ones, so their prefactors are only typical ones. On 919 calculated states, most of them outside that fit, it misses the free energy's thermal part by 12% on average (about 13-fold in a rate at 280 °C), and by far more with bulky ligands, so it's shifted to match a like calculated state where there is one. For a bulky precursor that is bonded or reacting on an insulator's layer, that shift instead comes from fits of ours to how tightly its structure is held, made on about 4,000 calculated states. With each face left out in turn, they miss those states' thermal part by 5% on average (about threefold in a rate at 250 °C). They're less sure in the most crowded states, and at a top that is no saddle. On a conductor's layer the same fits are used, and are less sure, since they were made on insulators. They're corrected there by half of their mean miss on the clean face, for that precursor or else for others. Every site is taken to cover 0.2 nm², to match the calculated one, to ignore its neighbours and to trap each molecule that strikes it while it's empty. Desorption follows from that by detailed balance. “At once” marks a constant over kT/h, about 10¹³ s⁻¹, where this theory fails and no spread is given. A reaction's rate is how fast an unreacted site is converted for good, if that were its only reaction. A product can fall back until its by-product leaves, or until a further step uses it up, which is assumed to take a second. Only the time that a site spends unreacted is counted, so a rate can exceed that step's. An H atom that splits off an arriving molecule on a metal is assumed not to return. The rate includes the wait for a molecule, so it can't exceed the collisions, and methods that all reach that limit may still differ on the barrier. Tunnelling, other conformers and a weakly bound molecule's free gliding are left out, so the spread isn't the whole error. These are single steps on an ideal face, and not rates of growth."}, "known_errors": ["This method's transition states missed our check against measurements: r²SCAN+rVV10 put 18 of 19, mostly of small molecules on silicon and metals, lower against the gas than experiments do, and was off by 0.38 eV on average (76% of their mean size, or 3.7 decades in a rate at 250 °C), and rev-vdW-DF2 by 0.30 eV (59%). A second check judged r²SCAN+rVV10's mean errors by pass marks that we fixed beforehand. Its measurements are mostly of small molecules, and its desorptions mostly of weakly bound ones, near 200 K. The 55 free-energy barriers to desorption from metals were 22% off, mostly too high, which passes, but is no better than guessing one value for all (rev-vdW-DF2 was 30% off, mostly too low, and misses). Without Au and Ag r²SCAN+rVV10's error is 32%, which would miss. The 31 on bare oxides and graphite were 18% off, which passes (rev-vdW-DF2 was 29% off, and misses). The 20 prefactors of desorption were 1.5 decades off, mostly too high, which only just passes, but is no better than guessing one value for all. The 16 free-energy barriers to a first reaction on metals were 26% off, mostly too low, which misses (rev-vdW-DF2 was 26% off, mostly too low, and misses). The 14 free-energy barriers to a layer's decomposition on metals were 51% off, mostly too high, which misses, and is no better than guessing one value for all (rev-vdW-DF2 was 50% off, and misses). The worst was four times too high, in a perfect layer that left its fragments no free site, and 3 more layers gave no value. The 10 chances that a precursor reacts at a collision were 4.2 decades off, too high in 8, which misses, and is no better than guessing one value for all (rev-vdW-DF2 was 4.0 decades off, too high in 8, and misses). About half of those references are our estimates from the dose that saturates a face, whereas the calculation is for its best site. The 12 chances that H₂ or CH₄ reacts at a collision with a metal were 1.6 decades off, too high in 12, which passes (rev-vdW-DF2 was 1.0 decades off, too high in 10, and passes). The 43 full layers' densities were 27% off, which misses. On metals the outcome was right for 42 of 43 molecules that react on heating, and 18 of 27 that leave whole, which misses. Another 5 of its slowest cases hadn't ended. No rate was checked for a precursor of Mo, Ru or Hf, on a native oxide, or for any precursor on a layer.", "The layer is one packing in a small periodic cell, on an ideal slab, and a missing molecule repeats in every cell. A real layer has a range of gaps, and boundaries and dirt, and can spread aside to make room. A co-reactant can also change it, as by hydrolysing a silane's remaining ligands. So these numbers don't say whether a real film grows. No barrier in a layer has been checked against a measurement.", "Forty cases on layers were searched again, from another seed and with twice the effort. In r²SCAN+rVV10, 76 bound states moved by 0.06 eV on average (5% of the binding), and three were lower by 0.2 to 0.9 eV. 126 reactions' tops moved by 0.15 eV (13% of their mean distance from the gas's level): 12 were lower by 0.2 to 1.3 eV, and 14 higher by 0.2 to 1.0. So the fastest rate at 250 °C moved over a hundredfold on 17 of 75 faces. Both searches share their potentials and their rules for sites, and can miss the same path.", "Outside the rates, energies are electronic ones, extrapolated to no smearing, with no zero-point, thermal or entropy terms and no spin–orbit coupling. They hold for this slab and coverage, and the slab's size wasn't varied for this case.", "These are calculated steps on ideal slabs, and no forecast of whether or where a film grows, even where the methods agree. A rule that we built on such steps called 22 of 50 published cases of selective deposition rightly (44%), where always saying “no selectivity” gets 25."], "on_the_full_layer": {"the_layer_alone": {"room_above_the_roomiest_site_Å": 2.8, "work_function_eV": 2.68, "dipole_e_Å": 2.15}, "binding": {"value": {"quantity": "adsorption energy of the whole precursor, which is negative where it binds", "eV": {"r²SCAN+rVV10": -0.83, "optB88-vdW": -0.95, "rev-vdW-DF2": -0.68}, "agreement": "The slab's 3 methods with dispersion agree on the sign, and span 0.27 eV, or 33% of r²SCAN+rVV10's value."}, "held_by": "no bond or hydrogen bond, going by distances", "shortest_distances_Å": {"its H to an inhibitor's H": 2.04}, "height_of_its_Ru_above_the_undisturbed_layer's_highest_heavy_atom_Å": 3.0, "bader_charge_of_the_bound_molecule_e": -0.03}, "reactions": [{"sort": "scission of one of its C–H bonds", "equation": "Ru(EtCp)₂ → C₁₄H₁₇Ru* + H*, by C–H scission", "outcome": "DFT converged a saddle. On the way in between the inhibitors, the potential found no hump that lay above both its own top of the reaction and a level 1.1 eV under the gas.", "doubts": ["Some of these results are doubtful; see the notes after them."], "values": [{"quantity": "energy of the saddle, from the layer and the gas apart", "eV": {"r²SCAN+rVV10": 0.47, "optB88-vdW": 0.48, "rev-vdW-DF2": 0.67}, "agreement": "The slab's 3 methods with dispersion agree on the sign, and span 0.20 eV, or 43% of r²SCAN+rVV10's value."}, {"quantity": "barrier, from the bound precursor to the saddle", "eV": {"r²SCAN+rVV10": 1.31, "optB88-vdW": 1.43, "rev-vdW-DF2": 1.35}, "agreement": "The slab's 3 methods with dispersion span 0.12 eV, or 9% of r²SCAN+rVV10's value."}, {"quantity": "that top less the same reaction's on the clean face, each from its own reactants apart, in its own cell and at its own best site, which needn't be the same one", "eV": {"r²SCAN+rVV10": 3.42, "optB88-vdW": 2.88, "rev-vdW-DF2": 3.18}, "agreement": "The slab's 3 methods with dispersion agree on the sign, and span 0.54 eV, or 16% of r²SCAN+rVV10's value."}, {"quantity": "reaction energy with all the products on the surface, from the layer and the gas apart", "eV": {"r²SCAN+rVV10": -0.32, "optB88-vdW": -0.22, "rev-vdW-DF2": -0.05}, "agreement": "The slab's 3 methods with dispersion agree on the sign, and span 0.27 eV, or 84% of r²SCAN+rVV10's value."}], "states": [{"state": "the reaction's top", "energy_eV": 0.47, "lengths_Å": {"C165–H172": 1.58, "H172–Ru92": 1.64, "C165–Ru92": 2.27}, "height_of_its_Ru_above_the_undisturbed_layer's_highest_heavy_atom_Å": 3.3, "bonded_neighbours_Å": {"Ru92": "H172 1.64, C165 2.27, 9 Ru at 2.66 to 2.74", "C165": "H174 1.09, H173 1.10, C164 1.55, Ru92 2.27", "H172": "Ru92 1.64"}, "bader_charges_e": {"Ru92": 0.07, "C165": -0.15, "H172": -0.04}, "work_function_eV": 2.67, "dipole_e_Å": 2.15}, {"state": "the products on the surface", "energy_eV": -0.32, "lengths_Å": {"C165–H172": 2.55, "H172–Ru92": 1.8, "C165–Ru92": 2.18}, "height_of_its_Ru_above_the_undisturbed_layer's_highest_heavy_atom_Å": 2.9, "bonded_neighbours_Å": {"Ru92": "H172 1.80, C165 2.18, 9 Ru at 2.63 to 2.80", "C165": "H174 1.09, H173 1.10, C164 1.53, Ru92 2.18", "H172": "Ru92 1.80, Ru97 1.82, Ru96 1.91"}, "bader_charges_e": {"Ru92": 0.2, "C165": -0.17, "H172": -0.27}, "work_function_eV": 2.72, "dipole_e_Å": 2.11}], "positions_Å": {"the reaction's top": "Ru92 5.39 7.78 12.46; Ru161 3.57 7.37 18.84; C162 5.54 7.71 17.98; C163 4.56 7.79 16.94; C164 4.54 6.92 15.72; C165 5.62 7.26 14.66; C166 3.69 8.88 17.28; C167 4.13 9.46 18.50; C168 5.28 8.73 18.94; H169 6.35 7.00 18.01; H170 4.72 5.90 16.07; H171 3.55 6.92 15.28; H172 4.89 8.43 13.89; H173 6.06 6.30 14.35; H174 6.43 7.84 15.10; H175 2.85 9.21 16.68; H176 3.68 10.30 19.01; H177 5.85 8.93 19.83; C178 2.34 7.06 20.63; C179 1.52 6.89 19.47; C180 0.25 7.63 19.16; C181 0.36 9.14 19.31; C182 2.06 5.79 18.72; C183 3.20 5.29 19.41; C184 3.38 6.08 20.59; H185 2.20 7.79 21.40; H186 -0.05 7.39 18.14; H187 -0.54 7.25 19.81; H188 -0.60 9.62 19.10; H189 1.10 9.54 18.62; H190 0.66 9.42 20.32; H191 1.64 5.40 17.80; H192 3.82 4.46 19.10; H193 4.15 5.94 21.33"}, "notes_on_the_results": {"doubts": ["Its saddle wasn't followed down to the reactants and the products."]}}, {"sort": "an attack at the N that anchors the inhibitor, with a ligand going to the face's Ru", "equation": "[C₃H₈N]* + Ru(EtCp)₂ → EtCp* + [C₃H₈N]Ru(EtCp)*", "outcome": "Its products didn't keep their bonds as DFT relaxed them."}], "not_searched": ["The clean face's reaction Ru(EtCp)₂ → Ru(EtCp)* + EtCp* wasn't searched here."], "rates": {"celsius": [150, 250, 350], "gas_pressure_Pa": 10, "log10_collisions_with_a_site_per_second": [4.2, 4.1, 4.1], "the_whole_molecule": {"vibrations": "estimated", "entropy_of_adsorption_J_per_mol_K_at_250_C_and_1_bar": -198, "desorption": {"log10_prefactor_per_second_at_250_C": 18.2, "arrhenius_activation_energy_eV_at_250_C": {"r²SCAN+rVV10": 0.72, "rev-vdW-DF2": 0.57, "optB88-vdW": 0.83}, "log10_rate_constant_per_second": {"r²SCAN+rVV10": [9.6, 11.3, 12.4], "rev-vdW-DF2": [11.4, 12.8, "at once"], "optB88-vdW": [8.3, 10.2, 11.5], "spread": [3.1, 2.6, null]}}, "log10_share_of_sites_taken_if_it_did_not_react": {"r²SCAN+rVV10": [-5.4, -7.2, -8.3], "rev-vdW-DF2": [-7.3, -8.6, -9.5], "optB88-vdW": [-4.1, -6.1, -7.4], "spread": [3.2, 2.5, 2.1]}}, "reactions": [{"equation": "Ru(EtCp)₂ → C₁₄H₁₇Ru* + H*, by C–H scission", "note": "By r²SCAN+rVV10 at 150 °C its H could return within a second, so its rate holds only if that H is carried off.", "vibrations": "estimated", "over_its_transition_state_from_the_bound_molecule": {"log10_prefactor_per_second_at_250_C": 12.6, "arrhenius_activation_energy_eV_at_250_C": {"r²SCAN+rVV10": 1.11, "rev-vdW-DF2": 1.14, "optB88-vdW": 1.23}, "log10_rate_constant_per_second": {"r²SCAN+rVV10": [-0.5, 2.0, 3.7], "rev-vdW-DF2": [-1.0, 1.6, 3.4], "optB88-vdW": [-1.9, 0.8, 2.7], "spread": [1.4, 1.2, 1.0]}}, "log10_reverse_rate_constant_per_second": {"r²SCAN+rVV10": [3.5, 5.3, 6.5], "rev-vdW-DF2": [4.5, 6.0, 7.1], "optB88-vdW": [4.7, 6.2, 7.2], "spread": [1.2, 0.9, 0.7]}, "log10_chance_that_a_colliding_molecule_reacts_before_it_leaves": {"r²SCAN+rVV10": [-10.1, -9.3, -8.7], "rev-vdW-DF2": [-12.4, -11.2, -10.2], "optB88-vdW": [-10.2, -9.4, -8.7], "spread": [2.3, 1.9, 1.5]}, "log10_rate_per_site_per_second": {"r²SCAN+rVV10": [-6.0, -5.2, -4.6], "rev-vdW-DF2": [-8.2, -7.0, -6.1], "optB88-vdW": [-6.0, -5.2, -4.7], "spread": [2.2, 1.8, 1.5]}}]}}, "on_the_layer_with_one_molecule_missing": {"the_layer_alone": {"room_above_the_roomiest_site_Å": 3.8, "work_function_eV": 2.96, "dipole_e_Å": 1.92}, "binding": {"value": {"quantity": "adsorption energy of the whole precursor, which is negative where it binds", "eV": {"r²SCAN+rVV10": -0.98, "optB88-vdW": -1.09, "rev-vdW-DF2": -0.82}, "agreement": "The slab's 3 methods with dispersion agree on the sign, and span 0.27 eV, or 28% of r²SCAN+rVV10's value."}, "held_by": "no bond or hydrogen bond, going by distances", "shortest_distances_Å": {"its H to an inhibitor's H": 2.04}, "height_of_its_Ru_above_the_undisturbed_layer's_highest_heavy_atom_Å": 2.7, "bader_charge_of_the_bound_molecule_e": -0.06}, "reactions": [{"sort": "scission of one of its C–H bonds", "equation": "Ru(EtCp)₂ → C₁₄H₁₇Ru* + H*, by C–H scission", "outcome": "DFT converged a saddle, which in the learned potential leads from the whole precursor to the products. On the way in between the inhibitors, the potential found no hump that lay above both its own top of the reaction and a level 1.1 eV under the gas.", "values": [{"quantity": "energy of the saddle, from the layer and the gas apart", "eV": {"r²SCAN+rVV10": -0.57, "optB88-vdW": -0.43, "rev-vdW-DF2": -0.28}, "agreement": "The slab's 3 methods with dispersion agree on the sign, and span 0.29 eV, or 51% of r²SCAN+rVV10's value."}, {"quantity": "barrier, from the bound precursor to the saddle", "eV": {"r²SCAN+rVV10": 0.41, "optB88-vdW": 0.66, "rev-vdW-DF2": 0.54}, "agreement": "The slab's 3 methods with dispersion span 0.25 eV, or 61% of r²SCAN+rVV10's value."}, {"quantity": "that top less the same reaction's on the clean face, each from its own reactants apart, in its own cell and at its own best site, which needn't be the same one", "eV": {"r²SCAN+rVV10": 2.37, "optB88-vdW": 1.97, "rev-vdW-DF2": 2.24}, "agreement": "The slab's 3 methods with dispersion agree on the sign, and span 0.40 eV, or 17% of r²SCAN+rVV10's value."}, {"quantity": "reaction energy with all the products on the surface, from the layer and the gas apart", "eV": {"r²SCAN+rVV10": -1.2, "optB88-vdW": -1.02, "rev-vdW-DF2": -0.84}, "agreement": "The slab's 3 methods with dispersion agree on the sign, and span 0.36 eV, or 30% of r²SCAN+rVV10's value."}], "states": [{"state": "the reaction's top", "energy_eV": -0.57, "lengths_Å": {"C155–H164": 1.48, "H164–Ru94": 1.7, "C155–Ru94": 2.14}, "height_of_its_Ru_above_the_undisturbed_layer's_highest_heavy_atom_Å": 1.1, "bonded_neighbours_Å": {"Ru94": "H164 1.70, C155 2.14, 9 Ru at 2.68 to 2.74", "C155": "C154 1.44, C156 1.44, Ru94 2.14, Ru149 2.28", "H164": "Ru94 1.70"}, "bader_charges_e": {"Ru94": 0.08, "C155": -0.24, "H164": -0.01}, "work_function_eV": 2.89, "dipole_e_Å": 1.97}, {"state": "the products on the surface", "energy_eV": -1.2, "lengths_Å": {"C155–H164": 3.57, "H164–Ru94": 3.29, "C155–Ru94": 2.08}, "height_of_its_Ru_above_the_undisturbed_layer's_highest_heavy_atom_Å": 1.0, "bonded_neighbours_Å": {"Ru94": "C155 2.08, 9 Ru at 2.64 to 2.74", "C155": "C154 1.44, C156 1.45, Ru94 2.08, Ru149 2.30", "H164": "Ru97 1.85, Ru98 1.89, Ru93 1.90"}, "bader_charges_e": {"Ru94": 0.14, "C155": -0.27, "H164": -0.29}, "work_function_eV": 3.0, "dipole_e_Å": 1.88}], "positions_Å": {"the reaction's top": "Ru94 0.01 7.77 12.46; Ru149 1.19 7.77 16.42; C150 -0.71 6.80 16.70; C151 -0.91 8.22 16.75; C152 -1.50 9.02 17.86; C153 -2.96 9.37 17.57; C154 -0.53 8.74 15.47; C155 -0.17 7.66 14.58; C156 -0.21 6.47 15.40; H157 -0.92 6.11 17.50; H158 -1.42 8.46 18.80; H159 -0.93 9.94 17.99; H160 -3.03 9.93 16.64; H161 -3.39 9.98 18.37; H162 -3.57 8.47 17.47; H163 -0.58 9.78 15.17; H164 1.07 7.88 13.79; H165 0.01 5.47 15.04; C166 2.62 9.12 17.34; C167 2.36 8.03 18.23; C168 1.85 8.13 19.63; C169 2.98 8.29 20.65; C170 2.79 6.83 17.57; C171 3.30 7.19 16.28; C172 3.18 8.60 16.14; H173 2.41 10.16 17.57; H174 1.16 8.97 19.70; H175 1.27 7.23 19.87; H176 3.55 9.20 20.44; H177 3.67 7.45 20.60; H178 2.59 8.36 21.66; H179 2.74 5.84 17.99; H180 3.69 6.53 15.52; H181 3.43 9.13 15.23"}}], "not_searched": ["No further reaction was searched, since in the learned potential the precursor reacts freely with the face itself."], "rates": {"celsius": [150, 250, 350], "gas_pressure_Pa": 10, "log10_collisions_with_a_site_per_second": [4.2, 4.1, 4.1], "the_whole_molecule": {"vibrations": "estimated", "entropy_of_adsorption_J_per_mol_K_at_250_C_and_1_bar": -198, "desorption": {"log10_prefactor_per_second_at_250_C": 18.2, "arrhenius_activation_energy_eV_at_250_C": {"r²SCAN+rVV10": 0.87, "rev-vdW-DF2": 0.71, "optB88-vdW": 0.98}, "log10_rate_constant_per_second": {"r²SCAN+rVV10": [7.9, 9.9, 11.2], "rev-vdW-DF2": [9.8, 11.4, 12.5], "optB88-vdW": [6.6, 8.8, 10.3], "spread": [3.2, 2.6, 2.2]}}, "log10_share_of_sites_taken_if_it_did_not_react": {"r²SCAN+rVV10": [-3.7, -5.7, -7.1], "rev-vdW-DF2": [-5.6, -7.3, -8.4], "optB88-vdW": [-2.4, -4.7, -6.2], "spread": [3.2, 2.6, 2.2]}}, "reactions": [{"equation": "Ru(EtCp)₂ → C₁₄H₁₇Ru* + H*, by C–H scission", "note": "By r²SCAN+rVV10 at 150 °C its H could return within a second, so its rate holds only if that H is carried off.", "vibrations": "estimated", "over_its_transition_state_from_the_bound_molecule": {"log10_prefactor_per_second_at_250_C": 13.4, "arrhenius_activation_energy_eV_at_250_C": {"r²SCAN+rVV10": 0.2, "rev-vdW-DF2": 0.33, "optB88-vdW": 0.44}, "log10_rate_constant_per_second": {"r²SCAN+rVV10": [11.1, 11.5, 11.8], "rev-vdW-DF2": [9.5, 10.2, 10.8], "optB88-vdW": [8.2, 9.2, 9.8], "spread": [2.9, 2.3, 2.0]}}, "log10_reverse_rate_constant_per_second": {"r²SCAN+rVV10": [6.0, 7.3, 8.3], "rev-vdW-DF2": [6.8, 8.0, 8.8], "optB88-vdW": [6.5, 7.7, 8.6], "spread": [0.8, 0.7, 0.5]}, "log10_chance_that_a_colliding_molecule_reacts_before_it_leaves": {"r²SCAN+rVV10": [0.0, 0.0, -0.1], "rev-vdW-DF2": [-0.5, -1.2, -1.8], "optB88-vdW": [0.0, -0.2, -0.6], "spread": [0.5, 1.2, 1.7]}, "log10_rate_per_site_per_second": {"r²SCAN+rVV10": [4.2, 4.1, 4.0], "rev-vdW-DF2": [3.7, 2.9, 2.3], "optB88-vdW": [4.2, 4.0, 3.5], "spread": [0.5, 1.2, 1.7]}}]}}, "run_times": ["annealing of the layer with the learned potential PET-MAD and D3(BJ), 2 runs (148 to 160 atoms): 511 to 815 s each on 16 vCPUs (AMD EPYC, Intel Xeon).", "search for the precursor's poses on the layer with the learned potential PET-MAD and D3(BJ), 2 runs (181 to 193 atoms): 984 to 987 s each on 16 vCPUs (AMD EPYC).", "search for the precursor's reaction in the layer with the learned potential PET-MAD and D3(BJ), 3 runs (181 to 193 atoms): 2,608 to 3,406 s each on 16 vCPUs (AMD EPYC, Intel Xeon).", "r²SCAN+rVV10 relaxation of a molecule in the DFT code, with the learned potential PET-MAD choosing the steps (33 atoms): 253 s on 16 vCPUs (AMD EPYC).", "r²SCAN+rVV10 single point of a molecule in the DFT code, with a search for lower electronic states (33 atoms): 33 s on 16 vCPUs (AMD EPYC).", "r²SCAN+rVV10 relaxation, with the learned potential PET-MAD choosing the steps, 17 runs (148 to 193 atoms): 152 to 559 s each on 16 vCPUs (AMD EPYC, Intel Xeon).", "anneals by molecular dynamics, and relaxations with a learned potential, and not DFT, 6 runs (181 to 193 atoms): 116 to 192 s each on one shared H100.", "r²SCAN+rVV10 single point, with a search for lower electronic states, 8 runs (148 to 193 atoms): 1,586 to 6,732 s each on 16 vCPUs (AMD EPYC, Intel Xeon).", "r²SCAN+rVV10 search for a saddle in the DFT code, with the learned potential PET-MAD choosing the steps, 4 runs (181 to 193 atoms): 360 to 508 s each on 16 vCPUs (AMD EPYC, Intel Xeon).", "rev-vdW-DF2 single point, with a search for lower electronic states, 7 runs (148 to 193 atoms): 803 to 2,821 s each on 16 vCPUs (AMD EPYC, Intel Xeon).", "optB88-vdW single point, with a search for lower electronic states, 8 runs (148 to 193 atoms): 679 to 1,980 s each on 16 vCPUs (AMD EPYC, Intel Xeon).", "rev-vdW-DF2 single point of a molecule in the DFT code, with a search for lower electronic states (33 atoms): 31 s on 16 vCPUs (Intel Xeon).", "optB88-vdW single point of a molecule in the DFT code, with a search for lower electronic states (33 atoms): 23 s on 16 vCPUs (AMD EPYC).", "a run of the DFT code that needed more memory (193 atoms): 1,126 s on 16 vCPUs (Intel Xeon).", "rev-vdW-DF2 single point, with a search for lower electronic states (193 atoms): 1,014 s on 32 vCPUs (Intel Xeon)."]}